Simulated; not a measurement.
{"formula": "WP4O12", "space_group": "C2/c", "property": "altermagnetism and spin splitting", "method": {"name": "r²SCAN+U (U = 3 eV on W)", "program": "dft", "known_error": "Its classing of a given order agreed with a second analysis for all 137 antiferromagnets in our tests, so it is as sure as the calculated order and structure."}, "notes": ["These values belong to the calculated collinear order, which may well not be the real one, and another order would have others.", "The values leave out spin–orbit coupling.", "The remaining notes are on the crystal's structure and ground state.", "The gap in r²SCAN+U may be too narrow, but a U on Mo or W can also open a gap in a crystal that is really a metal.", "The magnetic orders were compared without spin–orbit coupling, which is strong on W, and can change which is lowest.", "r²SCAN+U can choose the wrong magnetic order, or give one to a crystal that really has none."], "values": {"is_altermagnet": false, "largest_spin_moment_within_a_sphere_μB": 0.92}, "structure": {"cell": {"a": 14.895, "b": 7.362, "c": 9.437, "beta": 116.02}, "sites": [["W", "4e", 0, 0.1697, 0.25], ["P", "8f", 0.1253, 0.1505, 0.6582], ["P", "8f", 0.1651, 0.4573, 0.2103], ["O", "8f", 0.0483, 0.1739, 0.4927], ["O", "8f", 0.0976, 0.0274, 0.7608], ["O", "8f", 0.1007, 0.3539, 0.2705], ["O", "8f", 0.1523, 0.3354, 0.7497], ["O", "8f", 0.1563, 0.4263, 0.0526], ["O", "8f", 0.2234, 0.0793, 0.6525]], "relaxed_in": "r²SCAN+U (U = 3 eV on W)", "starting_structure": "a calculated one from the Alexandria database"}, "ground_state": {"method": "r²SCAN+U", "program": "dft", "energy_above_hull_meV_per_atom": 10, "magnetic_order": "antiferromagnetic"}, "notes_on_the_results": {"notes": ["In the calculated order, spins are opposed in all of the W–W pairs at 5.34 Å and in all at 6.78 Å. The real crystal's pattern can be another.", "It isn't an altermagnet, since an inversion takes one spin's atoms to the other's, which makes the two spins' bands the same at every k-point. None of the orders that were searched is one."]}}